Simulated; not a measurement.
{"formula": "WO3", "space_group": "P4/nmm", "property": "large polarons", "method": {"name": "r²SCAN, by Fröhlich's model and Feynman's solution of it, from the band masses, the Born charges and the vibrations at Γ", "program": "dft", "known_error": "In our tests on six simple semiconductors and halides, the electrons' coupling lay within 20% of the value that follows from measurements in five (listed by Devreese, arXiv:cond-mat/0004497) and was half of it in CuCl (whose measured phonon we took from memory), and holes, edges of d or f bands and compounds of Pb, Bi or Po weren't tested."}, "notes": ["Spin–orbit coupling is left out. Where the edge is made of the p, d or f levels of W, it can change a mass severalfold, and the other values change with the mass.", "Masses are in electron masses, at the polar phonons' energy from each band edge, and α is the Fröhlich coupling. The model leaves out short-range forces, which can trap a carrier whatever its α.", "The remaining notes are on the crystal's structure and ground state.", "A real form can lie above another if it is made at high pressure or temperature. DFT can also misrank two forms, as r²SCAN puts rutile above anatase, and hcp Co above bcc."], "caution": "Some of these results are doubtful; see the notes after them.", "values": {"electron_frohlich_coupling": null, "electron_polaron_binding_meV": null, "electron_polaron_mass_m_e": null, "hole_frohlich_coupling": null, "hole_polaron_binding_meV": null, "hole_polaron_mass_m_e": null, "mean_longitudinal_polar_phonon_meV": null}, "structure": {"origin_choice": 2, "cell": {"a": 5.301, "c": 3.969}, "sites": [["W", "2c", 0.25, 0.25, 0.0699], ["O", "2c", 0.25, 0.25, 0.5082], ["O", "4d", 0, 0, 0]], "relaxed_in": "r²SCAN", "starting_structure": "a calculated one from the Materials Project"}, "ground_state": {"method": "r²SCAN", "program": "dft", "energy_above_hull_meV_per_atom": 10, "magnetic_order": "none"}, "notes_on_the_results": {"notes": ["A vibration at Γ is imaginary, at 167i cm⁻¹, so the crystal would distort. That vibration's kinetic energy is 81% O and 19% W.", "ε∞ is 5.82. What follows is for the undistorted crystal, and leaves out any vibration that stays imaginary with the long wave's own field. By the others, 1/ε∞ − 1/ε₀, as a mean over directions, is 0.206. The longitudinal polar modes that screen most lie between 19 and 123 meV. One mean stands for them only roughly. Of all this, only ε∞ counts as a value.", "Electrons, at Γ: the conductivity mass is 0.30, and α uses ⟨√m⟩² = 0.40. Summed over the polar modes, α is 2.65, and with a mean phonon of 49 meV the length √(ħ/2mω) is 13.9 Å. The polaron is bound by 135 meV, and its mass is 0.77. With the band's anisotropy, the coupling is taken to add to the polaron's mass as α = 3.98 would in a round band. By direction and band, the masses run from about 0.19 to 5.5 or more, so one mass stands for them only roughly. None of these numbers for the electrons counts as a value, since the crystal would distort.", "Holes, at Z: the conductivity mass is 1.7, and α uses ⟨√m⟩² = 2.3. Summed over the polar modes, α is 6.28, and with a mean phonon of 50 meV the length √(ħ/2mω) is 5.8 Å. The polaron is bound by 351 meV, and its mass is 100. With the band's anisotropy, the coupling is taken to add to the polaron's mass as α = 8.92 would in a round band. By direction and band, the masses run from about 1.1 to 39 or more, so one mass stands for them only roughly. The polaron's binding and mass are unsure, since so strongly coupled a carrier may well trap itself and hop, which a large polaron's model doesn't describe. None of these numbers for the holes counts as a value, since the crystal would distort.", "With so narrow a calculated gap, ε∞ and a light band's mass can be far off, and the polarons' values with them.", "The remaining notes are on the crystal's structure and ground state.", "The crystal lies 10 meV per atom above another structure of this formula, a measured one (COD 2106293) in space group P-1.", "At its size, the gap in r²SCAN is typically 20 to 40% too narrow, by our tests, and can be under half the real one."]}, "run_times": {"this_property": ["r²SCAN DFPT Γ-point phonons, permittivity and Born charges with their ground state (8 atoms, 200 k-points, 800-point k-mesh for the field's response in a reduced basis): 1.9 min on 16 vCPUs (AMD EPYC).", "r²SCAN single point with band energies, 2 runs (8 atoms, 200 k-points, bands at 49 k-points): 3 s each on 4 vCPUs (AMD EPYC).", "Together these used 31 vCPU-minutes."]}}